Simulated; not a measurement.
{"formula": "SrMnSeO6", "space_group": "P312", "property": "refractive index and optical absorption", "method": {"name": "r²SCAN+U by independent particles, moved to HSE06's gap, without excitons, local fields, phonons or spin–orbit coupling", "program": "dft", "known_error": "We have no test on magnets, and in our tests on 54 other crystals with direct gaps over 1.2 eV, it missed the refractive index measured below the gap by 3% on average."}, "notes": ["In a magnet one shift for all transitions is crude, and those within an ion's own shell, which colour many such crystals, are missing.", "The onsets share the error of HSE06's gap. In our tests on 44 magnetic insulators of 3d metals, HSE06 missed the measured gap, mostly an edge of absorption, by 0.7 eV on average, and was usually too wide.", "The remaining notes are on the crystal's structure and ground state.", "In our tests on oxides, the gap in r²SCAN with a U missed measured ones by 0.5 eV on average, and was about as often too wide as too narrow.", "r²SCAN+U can choose the wrong magnetic order, or give one to a crystal that really has none."], "caution": "Some of these results are doubtful; see the notes after them.", "values": {"refractive_index_at_long_wavelengths": 2.02, "electronic_permittivity": 4.08, "refractive_index_at_589_nm": 2.09, "refractive_index_at_589_nm_by_polarisation": {"across c": 2.15, "along c": 1.96}, "birefringence_at_long_wavelengths": 0.156, "birefringence_at_589_nm": 0.187, "abbe_number": 21, "onset_of_direct_absorption_at_1_per_μm_eV": 4.2, "onset_above_band_gap_eV": 0.13, "onset_of_direct_absorption_at_10_per_μm_eV": 4.38, "direct_absorption_at_589_nm_per_μm": 0, "efficiency_of_an_ideal_solar_cell_0.5_μm_thick_by_direct_absorption_percent": 0.0}, "structure": {"cell": {"a": 4.91, "c": 5.411}, "sites": [["Sr", "1a", 0, 0, 0], ["Mn", "1d", "1/3", "2/3", 0.5], ["Se", "1f", "2/3", "1/3", 0.5], ["O", "6l", 0.3873, 0.0145, 0.6902]], "relaxed_in": "r²SCAN+U (U = 1.7 eV on Mn)", "starting_structure": "a calculated one, made by putting other elements into a structure from the Materials Project or the Crystallography Open Database and relaxing it with the learned potential PET-OMat"}, "ground_state": {"method": "r²SCAN+U", "program": "dft", "energy_above_hull_meV_per_atom": 81, "magnetic_order": "antiferromagnetic"}, "notes_on_the_results": {"notes": ["Every transition is moved up by 1.16 eV, which makes the least direct gap 4.11 eV, as in HSE06. The band gap in HSE06 is 4.07 eV, and without phonons nothing is absorbed between the two.", "The transition across r²SCAN+U's least direct gap is weak: its Kane energy 2|p|²/m is 0.04 eV, as a mean over polarisations (0.05 across c and 0.00 along c). The first transition at that point whose mean Kane energy is 1 eV or more lies 0.63 eV higher.", "The polarisations' onsets lie close together: their spread, from where one reaches 1 per μm to where all do, is 0.03 eV.", "Up to 11 eV, the mean ε₂, smoothed, has peaks of 4.8 at 4.7 eV, 4.3 at 6.6 eV and 2.0 at 9.4 eV.", "The order of its spins splits polarisations that the given structure makes alike, so the spread of the onsets is unsure, and the birefringence may owe something to that order."]}, "run_times": {"this_property": ["HSE06 single point with band energies (18 atoms, 45 k-points, bands at 8 k-points, spin-polarised): 66 s on 16 vCPUs (AMD EPYC).", "r²SCAN+U single point with independent-particle optics, 2 runs (18 atoms, 224 k-points, spin-polarised): 73 s (1 k-point for the optics, 48 empty bands) and 20 min (71 empty bands) on 16 vCPUs (AMD EPYC).", "Together these used 5.9 vCPU-hours."]}}